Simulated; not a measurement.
{"series": "AlN with 2n Mg on cation sites and n Ta on cation sites, in a cell of 48 formula units, as a film at -1% strain", "what_changes": "the number n", "about": "These values are gathered from the members' own records, and the series may have further members that aren't given here. A pair of members is compared in the methods that have both. The methods disagree on it if two put it in opposite orders, each by more than any stated margin, and it's otherwise too close to tell if one is within that margin. Signs are counted likewise. A percentage is null where the mean size is within the margin. Agreement between methods doesn't show that they're right.", "quantities": [{"quantity": "the wurtzite phase's gap, in eV", "methods_and_checks": ["DFT, from structures that the learned potential PET-MAD proposed. Each semilocal functional has its own relaxations, and any other method is a single point on those of r²SCAN+rVV10. A film is a bulk cell, strained from its own composition's stress-free wurtzite phase. The gap counts a defect's level. The nearest checks against measurements follow. The HSE06 gap, against AlScN, AlBN, AlYN and ZnMgO films: 12% off on 13 values (mark 10%); the changes are 39% off; 7 of 8 go the right way. This missed our marks."], "members": [{"member": "n = 0 (Al48N48)", "r²SCAN+rVV10": 5.11, "r²SCAN": 5.12, "PBEsol": 4.32, "LDA": 4.63, "HSE06": 5.85, "G₀W₀@r²SCAN": 6.65}, {"member": "n = 4 (Al36Mg8Ta4N48)", "r²SCAN+rVV10": 2.23, "r²SCAN": 2.25, "PBEsol": 1.88, "LDA": 1.86, "HSE06": 3.06}, {"member": "n = 6 (Al30Mg12Ta6N48)", "r²SCAN+rVV10": 1.86, "r²SCAN": 1.87, "PBEsol": 1.57, "LDA": 1.55, "HSE06": 2.7}], "agreement": {"margin": 0.03, "all methods": {"on_each_member's_sign": {"agree": 3, "disagree": 0}, "on_each_pair's_order": {"agree": 3, "disagree": 0}}, "r²SCAN against r²SCAN+rVV10": {"on_each_member's_sign": {"agree": 3, "disagree": 0}, "on_each_pair's_order": {"agree": 3, "disagree": 0}, "mean_difference": 0.0133, "mean_absolute_difference_as_percent_of_the_mean_size": 0.4, "mean_absolute_difference_in_changes_between_members_as_percent_of_their_mean_size": 0.3}, "PBEsol against r²SCAN+rVV10": {"on_each_member's_sign": {"agree": 3, "disagree": 0}, "on_each_pair's_order": {"agree": 3, "disagree": 0}, "mean_difference": -0.477, "mean_absolute_difference_as_percent_of_the_mean_size": 15.5, "mean_absolute_difference_in_changes_between_members_as_percent_of_their_mean_size": 15.4}, "LDA against r²SCAN+rVV10": {"on_each_member's_sign": {"agree": 3, "disagree": 0}, "on_each_pair's_order": {"agree": 3, "disagree": 0}, "mean_difference": -0.387, "mean_absolute_difference_as_percent_of_the_mean_size": 12.6, "mean_absolute_difference_in_changes_between_members_as_percent_of_their_mean_size": 5.2}, "HSE06 against r²SCAN+rVV10": {"on_each_member's_sign": {"agree": 3, "disagree": 0}, "on_each_pair's_order": {"agree": 3, "disagree": 0}, "mean_difference": 0.803, "mean_absolute_difference_as_percent_of_the_mean_size": 26.2, "mean_absolute_difference_in_changes_between_members_as_percent_of_their_mean_size": 3.1}}}, {"quantity": "the barrier to uniform reversal by the layered hexagonal structure, in meV per formula unit", "methods_and_checks": ["DFT, from structures that the learned potential PET-MAD proposed. Each semilocal functional has its own relaxations, and any other method is a single point on those of r²SCAN+rVV10. A film is a bulk cell, strained from its own composition's stress-free wurtzite phase. A barrier is its top over the starting state, so it leaves out the larger climb from any lower structure on the way. Barriers have no measured values. The nearest checks against measurements follow, for r²SCAN+rVV10. The steepest slope of a uniform reversal's energy against its polarisation, in stress-free cells, against alloy films' coercive fields: 4.0 times as large on 9 values (mark 50%). This missed our marks. In clamped AlScN it's 6 times. Films switch by nuclei and moving walls. That slope's relative changes, against those of coercive fields: the changes are 39% off; 12 of 14 go the right way. This met our marks."], "members": [{"member": "n = 0 (Al48N48)", "r²SCAN+rVV10": 519.0, "r²SCAN": 522.8, "PBEsol": 478.8, "LDA": 490.9, "HSE06": 514.1, "RPA@r²SCAN": 517.4}, {"member": "n = 4 (Al36Mg8Ta4N48)", "r²SCAN+rVV10": 393.5, "r²SCAN": 399.7, "PBEsol": 357.0, "LDA": 359.5, "HSE06": 393.3}, {"member": "n = 6 (Al30Mg12Ta6N48)", "r²SCAN+rVV10": 296.5, "r²SCAN": 304.5, "PBEsol": 264.3, "LDA": 261.0, "HSE06": 298.3}], "agreement": {"margin": 2.0, "all methods": {"on_each_member's_sign": {"agree": 3, "disagree": 0}, "on_each_pair's_order": {"agree": 3, "disagree": 0}}, "r²SCAN against r²SCAN+rVV10": {"on_each_member's_sign": {"agree": 3, "disagree": 0}, "on_each_pair's_order": {"agree": 3, "disagree": 0}, "mean_difference": 6.0, "mean_absolute_difference_as_percent_of_the_mean_size": 1.5, "mean_absolute_difference_in_changes_between_members_as_percent_of_their_mean_size": 1.9}, "PBEsol against r²SCAN+rVV10": {"on_each_member's_sign": {"agree": 3, "disagree": 0}, "on_each_pair's_order": {"agree": 3, "disagree": 0}, "mean_difference": -36.3, "mean_absolute_difference_as_percent_of_the_mean_size": 9.0, "mean_absolute_difference_in_changes_between_members_as_percent_of_their_mean_size": 3.6}, "LDA against r²SCAN+rVV10": {"on_each_member's_sign": {"agree": 3, "disagree": 0}, "on_each_pair's_order": {"agree": 3, "disagree": 0}, "mean_difference": -32.5, "mean_absolute_difference_as_percent_of_the_mean_size": 8.1, "mean_absolute_difference_in_changes_between_members_as_percent_of_their_mean_size": 3.3}, "HSE06 against r²SCAN+rVV10": {"on_each_member's_sign": {"agree": 3, "disagree": 0}, "on_each_pair's_order": {"agree": 3, "disagree": 0}, "mean_difference": -1.1, "mean_absolute_difference_as_percent_of_the_mean_size": 0.6, "mean_absolute_difference_in_changes_between_members_as_percent_of_their_mean_size": 3.0}}}, {"quantity": "the barrier on the lowest free path found, in meV per formula unit", "methods_and_checks": ["DFT, from structures that the learned potential PET-MAD proposed. Each semilocal functional has its own relaxations, and any other method is a single point on those of r²SCAN+rVV10. A film is a bulk cell, strained from its own composition's stress-free wurtzite phase. A barrier is its top over the starting state, so it leaves out the larger climb from any lower structure on the way. On a free path the rows of atoms needn't reverse in step, so its barrier depends on the cell's size. The main method is r²SCAN+rVV10. The other methods have only the saddle that is highest in the main one. Barriers have no measured values. The nearest checks against measurements follow, for r²SCAN+rVV10. The steepest slope of a uniform reversal's energy against its polarisation, in stress-free cells, against alloy films' coercive fields: 4.0 times as large on 9 values (mark 50%). This missed our marks. In clamped AlScN it's 6 times. Films switch by nuclei and moving walls. That slope's relative changes, against those of coercive fields: the changes are 39% off; 12 of 14 go the right way. This met our marks."], "members": [{"member": "n = 0 (Al48N48)", "r²SCAN+rVV10": 101.4, "r²SCAN": 97.4, "PBEsol": 99.2, "LDA": 103.2, "HSE06": 98.3}, {"member": "n = 4 (Al36Mg8Ta4N48)", "r²SCAN+rVV10": 85.8, "r²SCAN": 82.3, "PBEsol": 83.3, "LDA": 86.4, "HSE06": 82.8}, {"member": "n = 6 (Al30Mg12Ta6N48)", "r²SCAN+rVV10": 64.9, "r²SCAN": 61.6, "PBEsol": 61.7, "LDA": 64.4, "HSE06": 60.5}], "agreement": {"margin": 2.0, "all methods": {"on_each_member's_sign": {"agree": 3, "disagree": 0}, "on_each_pair's_order": {"agree": 3, "disagree": 0}}, "r²SCAN against r²SCAN+rVV10": {"on_each_member's_sign": {"agree": 3, "disagree": 0}, "on_each_pair's_order": {"agree": 3, "disagree": 0}, "mean_difference": -3.6, "mean_absolute_difference_as_percent_of_the_mean_size": 4.3, "mean_absolute_difference_in_changes_between_members_as_percent_of_their_mean_size": 1.9}, "PBEsol against r²SCAN+rVV10": {"on_each_member's_sign": {"agree": 3, "disagree": 0}, "on_each_pair's_order": {"agree": 3, "disagree": 0}, "mean_difference": -2.63, "mean_absolute_difference_as_percent_of_the_mean_size": 3.1, "mean_absolute_difference_in_changes_between_members_as_percent_of_their_mean_size": 2.7}, "LDA against r²SCAN+rVV10": {"on_each_member's_sign": {"agree": 3, "disagree": 0}, "on_each_pair's_order": {"agree": 3, "disagree": 0}, "mean_difference": 0.633, "mean_absolute_difference_as_percent_of_the_mean_size": 1.2, "mean_absolute_difference_in_changes_between_members_as_percent_of_their_mean_size": 6.3}, "HSE06 against r²SCAN+rVV10": {"on_each_member's_sign": {"agree": 3, "disagree": 0}, "on_each_pair's_order": {"agree": 3, "disagree": 0}, "mean_difference": -3.5, "mean_absolute_difference_as_percent_of_the_mean_size": 4.2, "mean_absolute_difference_in_changes_between_members_as_percent_of_their_mean_size": 3.8}}}, {"quantity": "the polarisation that reverses by the layered hexagonal structure, in μC/cm²", "methods_and_checks": ["DFT, from structures that the learned potential PET-MAD proposed. Each semilocal functional has its own relaxations, and any other method is a single point on those of r²SCAN+rVV10. A film is a bulk cell, strained from its own composition's stress-free wurtzite phase. The nearest checks against measurements follow, for r²SCAN+rVV10. The polarisation, against the remanent one of AlScN, AlBN, AlYN, AlGdN, GaScN and ZnMgO films: 7% off on 15 values (mark 10%); the changes are 37% off; 6 of 6 go the right way. This met our marks."], "members": [{"member": "n = 0 (Al48N48)", "r²SCAN+rVV10": 139.8, "r²SCAN": 139.5, "PBEsol": 138.8, "LDA": 141.1}, {"member": "n = 4 (Al36Mg8Ta4N48)", "r²SCAN+rVV10": 132.4, "r²SCAN": 132.2, "PBEsol": 131.3, "LDA": 133.3}, {"member": "n = 6 (Al30Mg12Ta6N48)", "r²SCAN+rVV10": 127.8, "r²SCAN": 127.7, "PBEsol": 126.7, "LDA": 128.2}], "agreement": {"margin": 0.3, "all methods": {"on_each_member's_sign": {"agree": 3, "disagree": 0}, "on_each_pair's_order": {"agree": 3, "disagree": 0}}, "r²SCAN against r²SCAN+rVV10": {"on_each_member's_sign": {"agree": 3, "disagree": 0}, "on_each_pair's_order": {"agree": 3, "disagree": 0}, "mean_difference": -0.2, "mean_absolute_difference_as_percent_of_the_mean_size": 0.2, "mean_absolute_difference_in_changes_between_members_as_percent_of_their_mean_size": 1.7}, "PBEsol against r²SCAN+rVV10": {"on_each_member's_sign": {"agree": 3, "disagree": 0}, "on_each_pair's_order": {"agree": 3, "disagree": 0}, "mean_difference": -1.07, "mean_absolute_difference_as_percent_of_the_mean_size": 0.8, "mean_absolute_difference_in_changes_between_members_as_percent_of_their_mean_size": 0.8}, "LDA against r²SCAN+rVV10": {"on_each_member's_sign": {"agree": 3, "disagree": 0}, "on_each_pair's_order": {"agree": 3, "disagree": 0}, "mean_difference": 0.867, "mean_absolute_difference_as_percent_of_the_mean_size": 0.6, "mean_absolute_difference_in_changes_between_members_as_percent_of_their_mean_size": 7.5}}}]}